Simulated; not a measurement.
{"formula": "BaBi2Nb2O9", "space_group": "Cmc2_1", "property": "spin–orbit splittings at the band edges", "method": {"name": "r²SCAN with spin–orbit coupling", "program": "dft", "known_error": "In our tests on 11 semiconductors with no atom heavier than tellurium, r²SCAN's split-off energies were typically 5% under the measured ones (in Carrier and Wei, arXiv:cond-mat/0403409), while its gaps are usually too narrow, and its spin splittings have had only one test against measurement (Sakano et al., arXiv:1205.3005)."}, "notes": ["The bands, and so the gap, were made self-consistent with spin–orbit coupling, with no atom moved."], "structure": {"cell": {"a": 25.064, "b": 5.643, "c": 5.69}, "sites": [["Ba", "4a", 0, 0.2496, 0], ["Bi", "8b", 0.2008, 0.2566, 0.1121], ["Nb", "8b", 0.0857, 0.2504, 0.5134], ["O", "4a", 0, 0.2464, 0.4849], ["O", "8b", 0.0783, 0.4992, 0.7362], ["O", "8b", 0.0802, 0.0008, 0.2351], ["O", "8b", 0.1596, 0.2608, 0.4707], ["O", "8b", 0.2498, 0.0048, 0.2986]], "relaxed_in": "r²SCAN", "starting_structure": "a calculated one from the Alexandria database"}, "values": {"r²SCAN_gap_without_the_coupling_eV": 2.71, "r²SCAN_gap_with_the_coupling_eV": 2.71, "valence_top_at": "Γ", "conduction_bottom_at": "Γ", "valence_spin_splitting_meV": 0, "valence_spin_splitting_coefficient_α_eV_Å": "under 0.05", "conduction_spin_splitting_meV": 0, "conduction_spin_splitting_coefficient_α_eV_Å": 0.14}, "measured": ["Measured on BaBi2Nb2O9 (tetragonal, I4/mmm): band gap 3.3 eV.", "Measured on BaNb2Bi2O9 (I4/mmm): band gap 3.3 eV (powder, UV-visible absorption edge).", "Measured on BaNb2Bi2O9 (I4/mmm): band gap 3.2 eV (powder, UV-visible absorption)."], "ground_state": {"method": "r²SCAN", "program": "dft", "energy_above_hull_meV_per_atom": 0, "magnetic_order": "none"}, "notes_on_the_results": {"notes": ["Without the coupling, neither edge is a threefold level that lies clear of the other bands, so no split-off energy is given.", "Spins at the valence edge: the band's two branches lie within 1 meV of each other. Near Γ they have no splitting that is linear in k, or one with a coefficient under 0.05 eV Å. The fit gives about 0.009, which is too small to be resolved here.", "Spins at the conduction edge: the band's two branches lie within 1 meV of each other. Near Γ they part by 2αk, with a linear coefficient α of 0.14 eV Å along [0 1 0] and next to nothing across it. The spins keep mostly to one axis, along [1 0 0]. Their component along it makes up 98% of their squared length, with each direction of k weighted by its splitting squared. Rashba's pattern makes up 36% of the spins' squared length, with the same weights.", "The remaining notes are on the crystal's structure and ground state.", "Without spin–orbit coupling, a wide gap in r²SCAN of an oxide of Bi is typically within about 10% of the measured edge of absorption."]}, "run_times": {"this_property": ["r²SCAN+SOC single point with band energies (28 atoms, 20 k-points, with a search for the band edges over many further k-points): 2.4 min on 16 vCPUs (AMD EPYC)."]}}